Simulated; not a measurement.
{"series": "H2O* + F* → HF* + OH* on Mo(321)", "what_changes": "the layer that covers the face", "about": "These values are gathered from the members' own records, and the series may have further members that aren't given here. A pair of members is compared in the methods that have both. The methods disagree on it if two put it in opposite orders, each by more than any stated margin, and it's otherwise too close to tell if one is within that margin. Signs are counted likewise. A percentage is null where the mean size is within the margin. Agreement between methods doesn't show that they're right.", "quantities": [{"quantity": "the top above the reactants, in eV", "methods_and_checks": ["Plane-wave PAW DFT. rev-vdW-DF2 made the structures and vibrations, from starts that learned potentials proposed, and r²SCAN+rVV10, optB88-vdW and RPBE are single points on those structures. optB88-vdW is close kin to rev-vdW-DF2, so their agreement shows little. RPBE has no dispersion, so it binds large fragments too weakly, to the slab and to each other. A star marks what is adsorbed. Energies are electronic, with no zero-point energy unless they say so. PET-MAD ran with D3 dispersion. A covered cell keeps its whole layer, and no barrier to getting through that is counted. Against 15 barriers of small molecules on Ru, Rh, Ir and NiAl, derived from measurements (three are those of functionals that match molecular beams, one of them RPBE), the mean absolute error was 0.41 eV (46% of the mean size) in rev-vdW-DF2, 0.50 (55%) in r²SCAN+rVV10, 0.35 (39%) in optB88-vdW and 0.16 (18%) in RPBE. On average rev-vdW-DF2 put the 7 from the gas 0.56 eV (77%) too low, the 5 splittings on the surface 0.29 eV (31%) too low and the 3 recombinations 0.28 eV (22%) too high. In rev-vdW-DF2, 29 differences between them of over 0.2 eV (0.87 on average) were 58% off, and 86% had the right sign. So rev-vdW-DF2 missed our pass mark (0.2 eV and 25%, with differences under 50% off and 85% right in sign). RPBE met it. Trends between faces are barely tested. No measured case had a halogen, a precursor or a large ligand, or was on Mo or a silicide. That check is of clean faces. Among spectators only two values were checked, water's binding among O on Ru and CO's barrier to burning among O on Rh (with 0.44 of a layer, against the measured 0.5), and the mean absolute error was 0.18 eV (20% of the mean size) in rev-vdW-DF2, 0.33 (37%) in r²SCAN+rVV10, 0.18 (21%) in optB88-vdW and 0.27 (30%) in RPBE. These are too few for a pass."], "members": [{"member": "none", "rev-vdW-DF2": 0.62, "r²SCAN+rVV10": 0.65, "optB88-vdW": 0.63, "RPBE": 0.64}, {"member": "F*, 12 in the cell, or 10.8 a nm²", "rev-vdW-DF2": 0.26, "r²SCAN+rVV10": 0.39, "optB88-vdW": 0.31, "RPBE": 0.38}], "agreement": {"margin": 0.05, "all methods but RPBE": {"on_each_member's_sign": {"agree": 2, "disagree": 0}, "on_each_pair's_order": {"agree": 1, "disagree": 0}}, "all methods": {"on_each_member's_sign": {"agree": 2, "disagree": 0}, "on_each_pair's_order": {"agree": 1, "disagree": 0}}, "r²SCAN+rVV10 against rev-vdW-DF2": {"on_each_member's_sign": {"agree": 2, "disagree": 0}, "on_each_pair's_order": {"agree": 1, "disagree": 0}, "mean_difference": 0.08, "mean_absolute_difference_as_percent_of_the_mean_size": 18.2, "mean_absolute_difference_in_changes_between_members_as_percent_of_their_mean_size": 27.8}, "optB88-vdW against rev-vdW-DF2": {"on_each_member's_sign": {"agree": 2, "disagree": 0}, "on_each_pair's_order": {"agree": 1, "disagree": 0}, "mean_difference": 0.03, "mean_absolute_difference_as_percent_of_the_mean_size": 6.8, "mean_absolute_difference_in_changes_between_members_as_percent_of_their_mean_size": 11.1}, "RPBE against rev-vdW-DF2": {"on_each_member's_sign": {"agree": 2, "disagree": 0}, "on_each_pair's_order": {"agree": 1, "disagree": 0}, "mean_difference": 0.07, "mean_absolute_difference_as_percent_of_the_mean_size": 15.9, "mean_absolute_difference_in_changes_between_members_as_percent_of_their_mean_size": 27.8}}}]}